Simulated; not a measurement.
{"formula": "IrSb2", "space_group": "P2_1/c", "property": "point defect", "of": {"defect": "interstitial H"}, "method": {"name": "HSE06 supercell at one k-point, with the atoms held where r²SCAN left them after a search in PBEsol, and corrected for its size", "program": "VASP 6.6.1, with our DFT code for the band gap and the permittivities, our DFT code for the step to the valence-band top, and pydefect 0.10.1 for the correction", "known_error": "Hydrogen's levels were 0.09 eV from measured ones on average in eight semiconductors. Any check of this hybrid's levels against measurement, here or in the notes, used r²SCAN's step from the supercell's highest filled level to the valence-band top. None was repeated with the hybrid's own step, which is used here. That step is calculated in our DFT code, and is taken to be the same in VASP."}, "notes": ["Charges from +1 to −1 were calculated, in a supercell of 48 atoms whose images lie 9.8 Å apart. There, at one mean-value k-point, away from Γ, VASP relaxed 14 defect structures with PBEsol, and then, with r²SCAN, the best at each charge that the defect held. A relaxation stops, often at its first step in the second functional, once it is predicted to gain under 4 meV more in the first or 8 meV in the second, and that gain is counted. One that runs out of steps may have up to 50 meV left. The size correction (after Kumagai and Oba) uses a static permittivity of 29 to 31 by axis.", "Only its likeliest places were calculated, so a lower one may have been missed. Only the nearest neighbours are listed, so longer bonds may be left out."], "caution": "The crystal's structure or ground state is in some doubt; see the notes after the results.", "values": {"host_band_gap_eV": 0.76, "stable_charges": [1, -1], "further_charges_may_be_stable": true, "transition_levels": [{"charges": "+1/-1", "above_valence_band_eV": 0.57, "below_conduction_band_eV": 0.19}]}, "structure": {"cell": {"a": 6.647, "b": 6.594, "c": 6.746, "beta": 114.76}, "sites": [["Ir", "4e", 0.2287, 0.0007, 0.21], ["Sb", "4e", 0.1555, 0.6372, 0.3225], ["Sb", "4e", 0.3505, 0.1338, 0.6223]], "relaxed_in": "r²SCAN", "starting_structure": "a calculated one from the Materials Project"}, "ground_state": {"method": "r²SCAN", "program": "our DFT code", "energy_above_hull_meV_per_atom": 0, "magnetic_order": "none"}, "notes_on_the_results": {"notes": ["VASP then ran HSE06 on four of the defect's structures and on the perfect cell, with the atoms held. Those are the states that were stable in r²SCAN or might become so, and the hybrid hasn't tested any other charge. The valence-band top is the perfect cell's highest level, moved by HSE06's own step from its k-point to the true top, and the gap of 0.8 eV is HSE06's by our DFT code. These values leave out spin–orbit coupling, which widens the ground state's gap by 0.04 eV. The step from the perfect cell's highest filled level to the valence-band top is 0.16 eV, by two HSE06 runs in our DFT code on r²SCAN's structures: the perfect supercell at its one k-point, and the crystal's own cell on a k-mesh. Having only one k-point shifts that level, usually downwards through the exact exchange, and counting the step from it cancels that error.", "As the Fermi level rises through the gap, the defect's charge goes from +1 to −1. (+1/−1) lies 0.57 eV above the valence-band top and 0.19 eV below the conduction-band bottom. It takes more than one electron at once, but there the charge 0 lies 0.06 eV higher, so near that a negative U isn't shown.", "Counting from the valence-band top, the study from r²SCAN's energies, in the same gap, has (+1/−1) at 0.63 eV.", "At a charge of +1, it has 1 Ir at 1.63 Å. At a charge of −1, it has 1 Ir at 1.62 Å.", "In r²SCAN the lowest state at a charge of −1 came from the proton's own structure, and lies 0.38 eV below the best from the other starting structures. From +1 to that state the H stays bonded to Ir, and one Ir–Ir bond lengthens from 3.20 to 3.64 Å.", "The remaining notes are on the crystal's structure and ground state.", "An estimate puts this formula's other structure higher. It rests on a stored DFT result in ABINIT's r²SCAN, shifted by a fit to the scale of our DFT code's r²SCAN. Only the shift depends on a structure that a learned potential relaxed.", "Without spin–orbit coupling, a narrow gap in r²SCAN of a compound of Sb, Te, Hg or Tl can be too wide as well as too narrow."]}, "run_times": {"this_property": ["Our DFT code, r²SCAN single point (12 atoms, 32 k-points): 9 s on 4 vCPUs (AMD EPYC).", "Our DFT code, HSE06 single point with band energies (12 atoms, 64 k-points, bands at 8 k-points): 5.0 min on 16 vCPUs (AMD EPYC).", "Our DFT code, r²SCAN single point with band energies (12 atoms, 72 k-points, bands at 4 k-points): 14 s on 4 vCPUs (AMD EPYC).", "Our DFT code, r²SCAN DFPT Γ-point phonons, permittivity and Born charges with their ground state (12 atoms, 96 k-points, 288-point k-mesh for the density and further k-points of its own for the field's response): 4.4 min on 16 vCPUs (AMD EPYC).", "pydefect, finite-size charge corrections, 18 runs: 2 to 3 s each on 4 vCPUs, summing to 37 s.", "Our DFT code, HSE06 single point of the perfect supercell for the step to the valence-band top (48 atoms, 1 k-point): 32 s on 16 vCPUs (Intel Xeon).", "Our DFT code, HSE06 single point with band edges for the step to the valence-band top (12 atoms, 64 k-points): 44 s on 16 vCPUs (Intel Xeon).", "Its runs, timed or not, include those on the perfect crystal, and the semilocal search for the defect's structures."]}}